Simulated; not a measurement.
{"film": "amorphous Ga–Zn oxide (Ga:Zn = 2:1)", "defect": "one added H", "method": "Plane-wave PAW DFT in VASP 6.6.1, with the potentials In_d, Ga_d_GW, Zn, O and H, at 450 eV, in a periodic amorphous cell of about 72 metal atoms, made self-consistent at the one k-point (¼, ¼, ¼). Each run begins with a rough one in PBEsol, which in a charged cell gives a BRMIX warning, as it starts from neutral atoms. Every run is a single point at a structure that r²SCAN relaxed in our DFT code, in a cell that a learned potential had quenched. A defect's structure is a minimum from a search about one site. It needn't be the lowest there, nor its charge the stable one. The cell has one defect for about 100 O, and a uniform background cancels any charge. Its O are matched to the perfect film's by the least movement, which also names any vacant site, and a distance from the defect is from the nearest of that site and its H. The O K edge is the absorption of X-rays by one O's 1s electron, in the dipole approximation, as the mean of three polarisations. The cell is made self-consistent, without spin, with a whole 1s electron or half of one taken from that O and from the cell, in the meta-GGA r²SCAN or LAK. With that density held, the empty levels are found at four special k-points. A line's energy is its level, plus the cost in total energy of the whole hole in the same functional, plus one constant for each method, which puts crystalline ZnO's highest peak at 537.6 eV, the median of seven published spectra, which span 1.1 eV. Lines are Gaussians, 1 eV wide at half height, and there are no vibrations or excitations of a second electron. Everything is for 528 to 548 eV. The edge is where the cross-section first reaches 0.25 Mb, the mean energy is weighted by it, and a peak is a maximum that stands out by 3% of the highest. An initial-state shift is the depth of r²SCAN's 1s level with no hole, less the mean in the perfect cell. For that, the levels of the half of the atoms that lie furthest from the defect are aligned with the perfect cell's. The O is the hydroxyl's, or at a vacancy the one within 4 Å whose level the vacancy changes most, up or down. It's compared with the O at the same site of the perfect film. A film's spectrum would be the mean over all its O. The initial-state shifts aren't corrected for the charged defect's periodic images or background. In, Ga and Zn count as bonded to O within 2.65, 2.35 and 2.5 Å, and to H within 2.45, 2.2 and 2.25, and H to O within 1.3.", "film's_making": "The film is modelled by 8 cubic, periodic and stoichiometric cells of 168 atoms, with no surface and no hydrogen of their own. A learned potential cooled each from a melt, at 10 K/ps from 1,900 to 700 K, at no pressure. r²SCAN relaxed the cells to zero pressure, though a cube keeps a shear stress of about 1 GPa, and aged them: it put a vacancy (neutral, and +2) or a proton at each O, or a hydride beside each metal atom, relaxed, undid that and relaxed again, and kept any form that was over 0.04 eV lower with no O–O or metal–metal bond. A wider search can still find lower ones. A sputtered or ALD film isn't made so, and its structure may differ.", "known_errors": "At three sites in r²SCAN with a whole hole, a 3×3×3 mesh in place of the four k-points changed the cross-section by 1% on average, and moved the edge and peaks by at most 0.1 eV, though a faint peak can come or go. No larger cell was tried, and no second code has repeated a spectrum.", "lab_check": "Six measured peaks of crystalline β-Ga₂O₃, In₂O₃ and Mg(OH)₂ were compared with our nearest ones. On the scale that we had fixed beforehand, from the highest peaks of ZnO and MgO, r²SCAN's with a whole hole were 1.0 eV off on average, or 30% of the peaks' spacing, which misses our bar of 15%. That matched different peaks of MgO, so after seeing the spectra we set the scale here on ZnO alone. On it the miss is 0.5 eV (15%) with a whole hole in either functional, which is no fresh test. Half a hole does as well on the oxides, but gives no separate first peak in the hydroxide. The heights weren't checked, and we found no measured spectrum of a film like these or of a defect.", "series": "O K edges: added H atoms in amorphous Ga–Zn oxide (Ga:Zn = 2:1)", "cell": {"name": "cell 4, site 103", "atoms_with_no_defect": "Ga48 Zn24 O96", "side_Å": 12.8, "film's_density_g/cm³": 5.08}, "charge": "+1", "hydrogen_is": "a hydroxyl", "atoms_within_4_Å_of_the_defect_or_described_below,_by_their_numbers_in_this_cell,_xyz_in_Å": "H 168: 0.00 0.00 0.00; O 135: -0.44 0.12 0.87; O 157: 0.26 0.60 -1.68; Ga 35: 0.25 1.62 1.75; Zn 53: -1.72 0.74 -1.65; Ga 11: -1.53 -1.36 1.59; O 103: -1.18 -2.37 0.07; O 97: 0.78 2.67 0.18; Ga 38: 0.86 2.38 -1.65; O 154: 2.35 -0.19 1.99; Ga 28: 0.94 -0.55 -2.94; O 153: -0.17 -1.86 2.76; O 101: -1.92 2.55 -1.00; Ga 17: 1.70 -1.90 2.35; O 92: -2.93 -0.78 -1.76; O 108: -1.45 2.51 1.98; O 164: 1.89 -2.92 0.85; O 102: 3.48 -0.78 -0.62; Ga 40: -2.21 -2.50 -1.45; O 94: -2.69 -0.20 2.56; Zn 49: 0.24 -3.72 0.28; O 119: 1.60 -2.24 -2.55; O 155: -0.29 0.94 3.65; Zn 70: 2.79 -2.61 -0.88; O 151: 1.73 2.40 2.61", "O": "atom 135", "is": "a hydroxyl's O", "neighbours_(and_how_many_O_each_metal_has)": "Ga at 1.87 Å (5 O), Ga at 1.98 Å (5 O); H at 0.980 Å", "from_the_defect_Å": 0.98, "in_the_perfect_film": "Ga at 1.83 Å (5 O), Ga at 1.85 Å (4 O), Zn at 1.99 Å (4 O)", "moved_from_there_Å": 0.24, "initial-state_shift_in_r²SCAN_eV": 0.67, "of_which_the_change_from_the_perfect_film_eV": 1.14, "absorption_in_the_perfect_film": {"cross-section_in_Mb_at_every_0.5_eV_from_528_eV": {"r²SCAN, whole hole": "0.00 0.00 0.00 0.00 0.00 0.00 0.01 0.05 0.17 0.40 0.76 0.97 0.80 0.62 0.59 0.54 0.48 0.52 0.68 0.90 1.08 1.17 1.06 0.89 0.75 0.69 0.67 0.57 0.46 0.40 0.40 0.43 0.42 0.40 0.41 0.43 0.37 0.34 0.34 0.34 0.36", "r²SCAN, half a hole": "0.00 0.00 0.00 0.00 0.00 0.01 0.03 0.08 0.16 0.31 0.57 0.79 0.82 0.82 0.69 0.55 0.51 0.56 0.63 0.74 0.93 1.09 1.20 1.23 1.10 1.01 0.98 0.83 0.66 0.53 0.51 0.54 0.51 0.50 0.53 0.50 0.45 0.43 0.42 0.45 0.43", "LAK, whole hole": "0.00 0.00 0.00 0.00 0.00 0.00 0.02 0.06 0.19 0.46 0.81 0.94 0.73 0.59 0.58 0.51 0.46 0.51 0.66 0.85 1.04 1.14 1.03 0.87 0.73 0.66 0.65 0.55 0.43 0.38 0.38 0.41 0.41 0.39 0.41 0.42 0.36 0.34 0.34 0.34 0.36"}, "peaks_in_eV_(and_Mb)": {"r²SCAN, whole hole": "533.5 (0.97), 538.5 (1.17), 543.7 (0.43)", "r²SCAN, half a hole": "534.3 (0.83), 539.3 (1.24), 545.0 (0.54)", "LAK, whole hole": "533.4 (0.95), 538.4 (1.14), 545.3 (0.43)"}, "edge_eV": {"r²SCAN, whole hole": 532.22, "r²SCAN, half a hole": 532.34, "LAK, whole hole": 532.14}, "mean_energy_eV": {"r²SCAN, whole hole": 539.05, "r²SCAN, half a hole": 539.55, "LAK, whole hole": 539.02}}, "absorption_with_the_defect": {"cross-section_in_Mb_at_every_0.5_eV_from_528_eV": {"r²SCAN, whole hole": "0.00 0.00 0.00 0.00 0.00 0.00 0.00 0.00 0.00 0.00 0.02 0.08 0.25 0.57 0.88 0.92 0.85 0.91 0.92 0.83 0.75 0.71 0.80 1.09 1.50 1.47 1.07 0.82 0.70 0.62 0.48 0.39 0.37 0.36 0.41 0.47 0.43 0.42 0.46 0.42 0.36", "r²SCAN, half a hole": "0.00 0.00 0.00 0.00 0.00 0.00 0.00 0.00 0.00 0.01 0.04 0.09 0.19 0.38 0.62 0.73 0.80 0.72 0.57 0.58 0.65 0.70 0.72 0.79 1.07 1.44 1.61 1.52 1.30 1.01 0.76 0.65 0.54 0.52 0.61 0.62 0.56 0.57 0.57 0.50 0.43", "LAK, whole hole": "0.00 0.00 0.00 0.00 0.00 0.00 0.00 0.00 0.00 0.00 0.01 0.07 0.24 0.56 0.89 0.98 0.93 0.97 0.90 0.75 0.65 0.62 0.71 0.96 1.38 1.48 1.12 0.84 0.70 0.63 0.51 0.40 0.37 0.35 0.39 0.46 0.44 0.42 0.44 0.42 0.36"}, "peaks_in_eV_(and_Mb)": {"r²SCAN, whole hole": "535.3 (0.94), 536.7 (0.94), 540.2 (1.57), 545.5 (0.47)", "r²SCAN, half a hole": "536.0 (0.81), 541.0 (1.61), 545.3 (0.63)", "LAK, whole hole": "535.4 (0.98), 540.3 (1.52), 545.6 (0.47)"}, "edge_eV": {"r²SCAN, whole hole": 534.0, "r²SCAN, half a hole": 534.19, "LAK, whole hole": 534.03}, "mean_energy_eV": {"r²SCAN, whole hole": 540.04, "r²SCAN, half a hole": 540.87, "LAK, whole hole": 540.04}}, "change_from_the_perfect_film_eV": {"edge": {"r²SCAN, whole hole": 1.79, "r²SCAN, half a hole": 1.85, "LAK, whole hole": 1.89}, "mean energy": {"r²SCAN, whole hole": 0.99, "r²SCAN, half a hole": 1.32, "LAK, whole hole": 1.02}}, "run_times": ["r²SCAN ground state, with core levels and field gradients, in VASP, 2 runs (168 to 169 atoms): 440 to 762 s each on 16 vCPUs (AMD EPYC, Intel Xeon).", "r²SCAN single point with a core hole, and its absorption at that density, in VASP, 2 runs (168 to 169 atoms): 1,444 to 2,266 s each on 16 vCPUs (AMD EPYC, Intel Xeon).", "r²SCAN single point with half a core hole, and its absorption at that density, in VASP, 2 runs (168 to 169 atoms): 1,795 to 2,272 s each on 16 vCPUs (AMD EPYC, Intel Xeon).", "LAK single point with a core hole, and its absorption at that density, in VASP, 2 runs (168 to 169 atoms): 1,769 to 1,799 s each on 16 vCPUs (Intel Xeon).", "LAK ground state, with core levels and field gradients, in VASP, 2 runs (168 to 169 atoms): 583 to 626 s each on 16 vCPUs (AMD EPYC)."]}